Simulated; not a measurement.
{"formula": "SrHgGa2Cl8", "space_group": "R-3", "property": "electric field gradients and quadrupole couplings", "method": {"name": "r²SCAN+rVV10", "program": "dft", "known_error": "These runs use's own PAW data, which differ from the ground state's."}, "notes": ["The gradients are for atoms at rest. Vzz is the tensor's principal value of largest size. A coupling is the size of eQVzz/h, for the isotope's tabulated quadrupole moment Q (Stone, IAEA, INDC(NDS)-0833, 2021). A site's number counts its element's sites in the structure's order.", "Spin–orbit coupling is left out, which can move the gradients at and beside Hg. In our tests it moved some heavy elements' by next to nothing, and Bi's in Bi₂Se₃ by over half.", "We haven't compared a gradient at Hg with measurement, so the known error doesn't cover it.", "The remaining notes are on the crystal's structure and ground state.", "The gap of a halide in r²SCAN+rVV10 is typically 25 to 35% too narrow, by our tests."], "caution": "The crystal's structure or ground state is in some doubt; see the notes after the results.", "structure": {"cell": {"a": 6.529, "c": 27.624}, "sites": [["Sr", "3a", 0, 0, 0], ["Hg", "3b", 0, 0, 0.5], ["Ga", "6c", 0, 0, 0.2422], ["Cl", "6c", 0, 0, 0.1655], ["Cl", "18f", 0.0303, 0.3263, 0.2736]], "relaxed_in": "r²SCAN+rVV10", "starting_structure": "a calculated one from the Alexandria database"}, "values": {"sites": {"Sr": {"Vzz_1e21_V_per_m2": 0.0}, "Hg": {"Vzz_1e21_V_per_m2": 0.61, "asymmetry": 0.0, "Vzz_axis": "along c", "isotope": "201Hg", "quadrupole_coupling_size_MHz": 5.75, "highest_NQR_line_MHz": 2.88}, "Ga": {"Vzz_1e21_V_per_m2": -6.21, "asymmetry": 0.0, "isotope": "69Ga", "quadrupole_coupling_size_MHz": 25.7, "highest_NQR_line_MHz": 12.8}, "Cl1": {"Vzz_1e21_V_per_m2": 21.5, "asymmetry": 0.0, "isotope": "35Cl", "quadrupole_coupling_size_MHz": 42.5, "highest_NQR_line_MHz": 21.2}, "Cl2": {"Vzz_1e21_V_per_m2": 16.1, "asymmetry": 0.23, "isotope": "35Cl", "quadrupole_coupling_size_MHz": 31.9, "highest_NQR_line_MHz": 16.1}}}, "ground_state": {"method": "r²SCAN+rVV10", "program": "dft", "energy_above_hull_meV_per_atom": 70, "magnetic_order": "none"}, "notes_on_the_results": {"notes": ["At Sr, Vzz is under 0.005 in size, and is counted as zero.", "The remaining notes are on the crystal's structure and ground state.", "The crystal's relaxation moved far from the starting structure.", "The crystal's strongest bonds, judged by their lengths, formed layers before its relaxation, and now form a three-dimensional network."]}, "run_times": {"this_property": ["r²SCAN+rVV10 single point with electric field gradients (12 atoms, 196 k-points): 17 s on 4 vCPUs (Intel Xeon)."]}}